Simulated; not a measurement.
{"formula": "Bi2ZnB2O7", "space_group": "Pba2", "property": "a calculation that gave no result", "of": "a U for most anions' p and metals' d shells, and the gap", "method": {"name": "ACBN0, starting from the crystal as relaxed in r²SCAN", "program": "Octopus 16.4", "in_general": "ACBN0 gives most anions' p shells and most metals' filled or filling d shells a U, from their Hartree–Fock energy, self-consistently in PBEsol without spin–orbit coupling. Its orbitals aren't orthogonalised, which can change gaps by 1 eV. A magnet starts from its ground state's order, and its orbitals' states aren't searched. On 67 crystals, four magnetic, our tests missed measured gaps by 0.5 eV on average, and by up to 2.4. Our own scripts read the gaps from them."}, "notes": ["Its times may leave out other runs that it had begun."], "structure": {"cell": {"a": 10.831, "b": 11.009, "c": 4.903}, "sites": [["Bi", "4c", 0.0155, 0.1873, 0.0023], ["Bi", "4c", 0.1801, 0.5326, 0], ["Zn", "4c", 0.2411, 0.2597, 0.5111], ["B", "4c", 0.015, 0.6271, 0.4575], ["B", "4c", 0.1159, 0.9802, 0.4974], ["O", "2a", 0, 0, 0.622], ["O", "2b", 0, 0.5, 0.3675], ["O", "4c", 0.0212, 0.6411, 0.7533], ["O", "4c", 0.0861, 0.2981, 0.3336], ["O", "4c", 0.1306, 0.672, 0.3158], ["O", "4c", 0.1346, 0.0234, 0.2424], ["O", "4c", 0.198, 0.9158, 0.6453], ["O", "4c", 0.2, 0.175, 0.8443]], "relaxed_in": "r²SCAN", "starting_structure": "a measured one from the Crystallography Open Database"}, "notes_on_the_results": {"notes": ["The calculation was stopped at our limit on time or memory, which doesn't show that ACBN0 fails here."]}, "run_times": {"this_calculation": ["Octopus, PBEsol ACBN0 self-consistent DFT+U ground state, unfinished (48 atoms, 16 k-points, 30×64×66 real-space grid): 5.8 h on 32 vCPUs (Intel Xeon)."]}}